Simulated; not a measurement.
{"material": "amorphous SiO₂/largely crystalline HfO₂ with an oxide layer of 50% Ba and 50% Tl", "family": "dipole layers between amorphous silica and largely crystalline hafnia", "design": {"dopant": "Tl", "codopant": "Ba", "share": 50}, "added_cations_1e14_per_cm2": {"Ba": 3.63, "Tl": 3.63}, "method": "Learned potentials made this structure. NEP89 quenched the two films, and PET-MAD relaxed them, and then, with every mass set to 25 u, melted the middle of the stack at 5000 K, held it at 3200 K for 4.5 ps, cooled it to 1400 K in 9 ps and then to 100 K, and relaxed it. r²SCAN at 500 eV (PAW, Γ point, dipole correction) then relaxed it for up to 12 steps, towards 0.12 eV/Å. Atoms tagged 0 stayed where the potentials put them, and those tagged 2 moved as one body. The undoped stacks' and crystalline oxides' values were calculated beforehand in the DFT code, with the same PAW files. A threshold shift is the vacuum step of a blank, which is the same stack with a layer of HfO₂, less this stack's.", "check_against_measurements": "This method missed its check: for six elements, differences between mean shifts were 0.32 V off, where 0.25 was allowed and predicting no change gives 0.44. That supports a large change's direction, and not its size. The other quantities are unchecked. No measured shift was compared for Ba. No measured shift was compared for Tl.", "limits": "There is no silicon channel, gate metal or fixed charge, and the layer was put at the interface by hand. The potentials have no explicit long-range electrostatics. PET-MAD's energies favour large dipoles more than r²SCAN's do, so it probably exaggerates differences between layers. The slab's free faces can set its gap. The melt's height is fixed by an assumed volume for each oxide, which the added thickness mostly repeats.", "note": "This is one small glass. Its step scatters from glass to glass by 0.6 to 1.2 V, depending on the layer, so only the mean of many is a prediction. A state's shares are as the DFT code divides it among the atoms, and another division would give other shares.", "zero_of_the_shifts": "The blank only adds HfO₂ to HfO₂, which should shift nothing, yet its vacuum step lies 0.26 ± 0.05 V from that of the stack with no layer, for an unknown cause. So the zero of these shifts is unsure by about that much, and those from the blank were mostly more negative than the measured ones.", "threshold_shift_of_all_cells_V": {"mean": -1.198, "standard_error": 0.087, "cells": 123, "mean_from_the_stack_with_no_layer": -0.944}, "r2SCAN": {"vacuum_step_hafnia_less_silica_eV": -0.491, "slab_gap_eV": 3.419, "highest_filled_state_shares": {"Si": 0.01, "O": 0.65, "Hf": 0.04, "Ba": 0.02, "Tl": 0.28}, "lowest_empty_state_shares": {"Si": 0.01, "O": 0.4, "Hf": 0.39, "Ba": 0.01, "Tl": 0.19}, "threshold_shift_V": 0.094, "largest_force_left_eV_per_angstrom": 1.345, "dopants": {"Ba": {"effective_coordination_number": 5.64, "oxygen_bond_angstrom": 2.695, "share_of_its_oxygens_on_Si": 0.64, "share_of_its_oxygens_on_Hf": 0.59}, "Tl": {"effective_coordination_number": 4.33, "oxygen_bond_angstrom": 2.678, "share_of_its_oxygens_on_Si": 0.56, "share_of_its_oxygens_on_Hf": 0.56}}, "Si_O_Si_bridges": 41, "oxygens_on_one_Si": 14, "O_O_bonds": 0}, "structure_from_the_learned_potentials": {"cell_angstrom": [10.5, 10.5, 30.0], "elements": "Si O O Si Si Si Si O O Si Si O Si O O O O O O Si O O Si O O O O Si O Si O Si O O O O O O Si O O O Si O Si O Si Si O Si O Si Si O O Si O O O O O O O Si O Si O O O O O O O O O O Hf O O O O O O Hf Hf O Hf Hf Hf Hf O Hf O O Hf Hf Hf O O O O O O Hf Hf O O O O O O O Hf O O Hf O O O O O Hf O Hf O O O O O O O Hf O Hf O Hf Hf O O O Hf O Hf Hf Ba Tl Ba Tl O O Ba O Tl Ba O O Tl O", "tags": "11100111110010101000110110011010100010101011100001110010100110110111010111121121121111111211121121112122112111212211122121112212122112112111221111111111111111", "positions_angstrom": [[10.427, 1.856, 16.438], [4.353, 4.306, 10.48], [9.527, 8.117, 10.127], [3.596, 3.694, 6.436], [5.059, 10.08, 8.256], [8.77, 4.49, 11.625], [2.604, 6.057, 17.16], [1.499, 1.775, 11.888], [1.044, 4.829, 14.384], [2.656, 6.499, 11.931], [6.963, 6.134, 8.024], [6.933, 4.547, 8.314], [10.481, 9.368, 10.599], [4.485, 0.013, 5.046], [5.886, 4.28, 12.78], [4.47, 0.942, 7.56], [3.736, 2.457, 17.936], [0.477, 1.61, 7.703], [4.698, 9.013, 7.108], [1.615, 8.083, 6.895], [3.536, 5.32, 12.651], [10.273, 5.798, 9.138], [4.222, 6.594, 6.389], [10.331, 4.188, 11.169], [7.905, 3.564, 10.606], [10.227, 4.294, 7.045], [6.672, 10.283, 8.423], [3.191, 9.217, 10.751], [3.918, 2.584, 12.478], [5.058, 1.201, 6.043], [8.614, 4.08, 13.15], [3.952, 9.093, 5.644], [10.108, 0.053, 9.552], [4.401, 7.62, 5.108], [2.312, 8.982, 5.686], [0.42, 6.954, 6.823], [1.603, 9.077, 10.429], [8.428, 6.353, 7.321], [4.324, 3.089, 9.401], [5.656, 6.439, 7.131], [10.1, 9.742, 12.111], [4.059, 3.789, 7.984], [2.982, 1.566, 11.516], [3.349, 1.929, 9.961], [7.197, 3.229, 9.214], [4.502, 2.638, 5.592], [7.608, 0.792, 7.524], [0.862, 3.185, 7.52], [8.03, 2.126, 8.395], [8.124, 7.438, 10.616], [1.151, 1.342, 15.538], [0.752, 4.854, 10.016], [9.959, 5.845, 7.562], [2.048, 3.235, 6.42], [7.513, 8.355, 11.804], [10.395, 0.1, 7.957], [7.08, 7.064, 9.386], [1.39, 3.783, 8.947], [3.802, 5.15, 5.788], [4.232, 9.557, 9.544], [3.441, 10.481, 11.773], [8.996, 0.065, 7.095], [1.795, 7.128, 13.15], [4.489, 4.095, 12.081], [0.916, 9.347, 7.696], [1.367, 6.368, 14.561], [5.806, 2.458, 9.476], [3.588, 7.752, 11.391], [6.688, 1.162, 6.208], [1.842, 5.826, 10.712], [2.917, 7.122, 7.304], [8.43, 6.043, 11.394], [3.568, 7.699, 21.372], [3.855, 5.228, 20.248], [6.091, 5.641, 18.965], [6.747, 0.258, 24.954], [7.729, 3.131, 19.048], [0.655, 2.152, 17.968], [8.677, 6.034, 23.314], [0.243, 7.267, 15.268], [1.328, 5.06, 17.359], [9.941, 3.994, 22.573], [3.915, 5.134, 17.39], [9.799, 0.609, 19.013], [8.653, 9.284, 16.501], [6.326, 3.418, 20.373], [4.776, 4.037, 18.882], [5.29, 6.801, 20.378], [0.199, 2.382, 21.667], [5.275, 5.834, 23.824], [9.15, 7.449, 21.196], [5.611, 2.295, 21.994], [3.27, 10.449, 20.777], [3.588, 9.426, 23.782], [6.603, 9.866, 19.587], [10.346, 5.938, 22.0], [7.614, 7.612, 22.608], [0.849, 0.807, 20.41], [6.836, 9.972, 17.463], [5.139, 0.618, 19.21], [6.66, 4.836, 24.798], [3.966, 2.53, 20.678], [0.38, 7.535, 23.078], [5.507, 9.877, 23.764], [2.708, 1.41, 19.332], [6.653, 8.321, 20.937], [7.421, 2.701, 22.864], [6.201, 6.099, 22.064], [7.785, 1.114, 19.298], [9.205, 0.888, 17.048], [1.999, 2.498, 22.699], [7.538, 0.492, 13.362], [2.752, 0.569, 22.526], [6.073, 7.905, 23.934], [9.669, 3.024, 15.712], [9.838, 7.789, 19.228], [6.28, 2.986, 17.632], [6.393, 0.29, 22.147], [4.633, 4.121, 22.801], [4.931, 8.405, 19.123], [3.521, 6.566, 24.326], [2.947, 4.13, 21.703], [4.434, 0.795, 15.735], [8.518, 9.36, 13.373], [8.556, 9.292, 23.225], [9.9, 0.826, 22.669], [1.567, 3.399, 20.242], [8.912, 2.422, 24.903], [8.52, 7.598, 17.746], [1.848, 5.66, 22.292], [4.468, 1.312, 23.35], [0.268, 4.166, 18.765], [8.924, 4.393, 18.088], [8.19, 0.95, 23.785], [7.692, 8.337, 14.98], [10.217, 9.279, 21.968], [8.314, 4.077, 23.999], [9.539, 2.741, 20.02], [10.35, 9.367, 17.948], [8.987, 9.591, 20.127], [2.471, 7.693, 23.082], [1.466, 9.624, 22.83], [5.464, 1.144, 17.297], [2.864, 8.724, 19.572], [9.031, 5.387, 15.507], [5.865, 7.155, 16.897], [2.907, 3.2, 15.211], [5.994, 6.706, 13.269], [9.74, 9.891, 14.936], [2.589, 10.247, 18.284], [10.079, 1.909, 13.215], [2.711, 6.537, 15.587], [6.84, 2.702, 14.352], [1.811, 9.406, 15.813], [0.98, 8.466, 20.373], [2.453, 7.362, 18.101], [5.25, 9.948, 13.841], [0.01, 5.835, 19.9]]}, "structure_after_r2SCAN": {"cell_angstrom": [10.5, 10.5, 30.0], "elements": "Si O O Si Si Si Si O O Si Si O Si O O O O O O Si O O Si O O O O Si O Si O Si O O O O O O Si O O O Si O Si O Si Si O Si O Si Si O O Si O O O O O O O Si O Si O O O O O O O O O O Hf O O O O O O Hf Hf O Hf Hf Hf Hf O Hf O O Hf Hf Hf O O O O O O Hf Hf O O O O O O O Hf O O Hf O O O O O Hf O Hf O O O O O O O Hf O Hf O Hf Hf O O O Hf O Hf Hf Ba Tl Ba Tl O O Ba O Tl Ba O O Tl O", "tags": "11100111110010101000110110011010100010101011100001110010100110110111010111121121121111111211121121112122112111212211122121112212122112112111221111111111111111", "positions_angstrom": [[9.939, 2.23, 16.449], [4.588, 4.512, 10.457], [9.528, 8.137, 10.172], [3.596, 3.694, 6.436], [5.059, 10.08, 8.256], [8.79, 4.446, 11.586], [1.781, 6.508, 16.973], [1.995, 2.16, 12.686], [0.601, 5.15, 14.159], [2.63, 6.554, 11.786], [6.963, 6.134, 8.024], [6.933, 4.547, 8.314], [10.476, 9.39, 10.616], [4.485, 0.013, 5.046], [5.967, 4.865, 12.891], [4.47, 0.942, 7.56], [3.117, 2.854, 17.912], [0.477, 1.61, 7.703], [4.698, 9.013, 7.108], [1.615, 8.083, 6.895], [3.435, 5.357, 12.581], [10.243, 5.796, 9.139], [4.222, 6.594, 6.389], [10.362, 4.128, 11.134], [7.887, 3.549, 10.581], [10.227, 4.294, 7.045], [6.672, 10.283, 8.423], [3.183, 9.325, 10.752], [4.444, 2.744, 12.414], [5.058, 1.201, 6.043], [8.572, 3.936, 13.068], [3.952, 9.093, 5.644], [10.098, 0.073, 9.557], [4.401, 7.62, 5.108], [2.312, 8.982, 5.686], [0.42, 6.954, 6.823], [1.606, 9.174, 10.416], [8.428, 6.353, 7.321], [4.335, 3.228, 9.465], [5.656, 6.439, 7.131], [10.166, 9.805, 12.133], [4.059, 3.789, 7.984], [3.209, 1.776, 11.756], [3.26, 2.216, 10.171], [7.17, 3.219, 9.197], [4.502, 2.638, 5.592], [7.608, 0.792, 7.524], [0.862, 3.185, 7.52], [8.03, 2.126, 8.395], [8.148, 7.39, 10.653], [0.65, 1.698, 15.556], [0.743, 4.851, 9.986], [9.959, 5.845, 7.562], [2.048, 3.235, 6.42], [7.537, 8.25, 11.885], [10.395, 0.1, 7.957], [7.106, 7.037, 9.411], [1.39, 3.783, 8.947], [3.802, 5.15, 5.788], [4.23, 9.638, 9.557], [3.421, 10.613, 11.76], [8.996, 0.065, 7.095], [1.641, 7.276, 12.818], [4.696, 4.368, 12.078], [0.916, 9.347, 7.696], [0.776, 6.718, 14.1], [5.764, 2.467, 9.478], [3.593, 7.817, 11.308], [6.688, 1.162, 6.208], [1.888, 5.828, 10.562], [2.917, 7.122, 7.304], [8.551, 6.002, 11.368], [2.902, 8.015, 21.294], [3.207, 5.531, 20.089], [5.392, 6.136, 18.756], [6.062, 0.647, 24.876], [7.019, 3.518, 18.992], [0.108, 2.508, 17.992], [7.992, 6.423, 23.236], [-0.587, 7.619, 14.17], [0.475, 5.584, 17.234], [9.256, 4.383, 22.494], [3.114, 5.579, 17.099], [9.135, 1.012, 18.989], [8.103, 9.664, 16.526], [5.518, 3.817, 20.214], [4.115, 4.581, 18.558], [4.6, 7.187, 20.301], [-0.47, 2.784, 21.605], [4.59, 6.224, 23.745], [8.465, 7.828, 21.132], [4.886, 2.716, 21.92], [2.553, 10.746, 20.718], [2.903, 9.815, 23.704], [5.936, 10.284, 19.594], [9.667, 6.321, 21.937], [6.929, 8.002, 22.529], [0.174, 1.189, 20.378], [6.218, 10.336, 17.458], [4.462, 1.0, 19.199], [5.975, 5.225, 24.719], [3.168, 2.743, 20.789], [-0.305, 7.924, 23.0], [4.822, 10.266, 23.685], [2.046, 1.797, 19.278], [5.98, 8.678, 20.849], [6.736, 3.09, 22.786], [5.509, 6.478, 21.974], [7.1, 1.516, 19.231], [8.653, 1.302, 16.996], [1.314, 2.886, 22.62], [7.718, 0.425, 13.244], [2.067, 0.958, 22.448], [5.388, 8.294, 23.856], [9.249, 3.457, 15.771], [9.194, 8.152, 19.204], [5.652, 3.389, 17.473], [5.708, 0.679, 22.068], [3.948, 4.51, 22.722], [4.232, 8.793, 19.067], [2.836, 6.955, 24.247], [2.255, 4.513, 21.595], [3.828, 1.065, 15.748], [8.629, 9.223, 13.47], [7.871, 9.681, 23.147], [9.215, 1.215, 22.591], [0.86, 3.817, 20.174], [8.227, 2.81, 24.825], [7.991, 7.935, 17.634], [1.163, 6.049, 22.213], [3.783, 1.701, 23.272], [-0.449, 4.552, 18.662], [8.205, 4.782, 18.028], [7.505, 1.339, 23.706], [7.308, 8.603, 14.983], [9.539, 9.678, 21.914], [7.629, 4.466, 23.92], [8.847, 3.126, 19.941], [9.726, 9.76, 17.982], [8.302, 9.988, 20.082], [1.786, 8.082, 23.003], [0.781, 10.013, 22.752], [4.811, 1.525, 17.29], [2.186, 9.105, 19.505], [8.481, 5.682, 15.299], [5.155, 7.743, 16.797], [2.435, 3.448, 14.84], [5.572, 7.294, 13.221], [9.483, 10.067, 15.133], [1.956, 10.634, 18.226], [10.02, 1.831, 13.106], [1.739, 7.149, 15.455], [6.789, 2.748, 14.159], [1.457, 9.819, 15.805], [0.317, 8.815, 20.336], [1.752, 7.77, 17.989], [5.327, 10.395, 13.903], [-0.675, 6.191, 19.84]]}, "run_times": ["melt and quench of 2 cells with the learned potential PET-MAD, 64 runs (158 atoms): 1,939 to 5,186 s each on 4 vCPUs (AMD EPYC, Intel Xeon).", "r²SCAN relaxation, 123 runs (158 atoms): 122 to 1,612 s each on 16 vCPUs (AMD EPYC, Intel Xeon).", "HSE06 single point, 4 runs (158 atoms): 371 to 1,193 s each on 16 vCPUs (AMD EPYC, Intel Xeon)."]}